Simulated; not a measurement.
{"formula": "Bi3AuO6", "space_group": "Cmc2_1", "property": "spin–orbit splittings at the band edges", "method": {"name": "r²SCAN with spin–orbit coupling", "program": "dft", "known_error": "In our tests on 11 semiconductors with no atom heavier than tellurium, r²SCAN's split-off energies were typically 5% under the measured ones (in Carrier and Wei, arXiv:cond-mat/0403409), while its gaps are usually too narrow, and its spin splittings have had only one test against measurement (Sakano et al., arXiv:1205.3005)."}, "notes": ["The bands, and so the gap, were made self-consistent with spin–orbit coupling, with no atom moved.", "Coordinates of k are in the reciprocal axes of the conventional cell.", "The remaining notes are on the crystal's structure and ground state.", "In our tests on compounds of Rh, Ir, Pd, Pt or Au with oxygen or a halogen, the gap in r²SCAN was typically 30 to 50% narrower than HSE06's, which may itself be too wide."], "structure": {"cell": {"a": 8.68, "b": 13.442, "c": 5.573}, "sites": [["Bi", "4a", 0, 0.0918, 0], ["Bi", "8b", 0.2322, 0.3791, 0.049], ["Au", "4a", 0, 0.3051, 0.4354], ["O", "4a", 0, 0.1695, 0.5883], ["O", "4a", 0, 0.4269, 0.2337], ["O", "8b", 0.1529, 0.0049, 0.7595], ["O", "8b", 0.2309, 0.3059, 0.4092]], "relaxed_in": "r²SCAN", "starting_structure": "a calculated one from the Alexandria database"}, "values": {"r²SCAN_gap_without_the_coupling_eV": 1.89, "r²SCAN_gap_with_the_coupling_eV": 1.83, "valence_top_at": "near k = (0.08, 0, 0)", "conduction_bottom_at": "near k = (0.02, 1, 0)", "valence_spin_splitting_meV": 49, "valence_spin_splitting_coefficient_α_eV_Å": 0.42, "conduction_spin_splitting_meV": 6, "conduction_spin_splitting_coefficient_α_eV_Å": 0.21}, "ground_state": {"method": "r²SCAN", "program": "dft", "energy_above_hull_meV_per_atom": 54, "magnetic_order": "none"}, "notes_on_the_results": {"notes": ["Without the coupling, neither edge is a threefold level that lies clear of the other bands, so no split-off energy is given.", "Spins at the valence edge: the band's two branches lie 49 meV apart. The edge lies 0.060 Å⁻¹ from Γ, where time reversal makes them meet, and 13 meV higher than the band there. Near Γ they part by 2αk, with a linear coefficient α of 0.42 eV Å along [1 0 0], 0.08 along [0 1 0], and next to nothing at right angles to both. The spins keep mostly to one axis, along [0 1 0]. Their component along it makes up 95% of their squared length, with each direction of k weighted by its splitting squared. Rashba's pattern makes up 71% of the spins' squared length, with the same weights.", "Spins at the conduction edge: the band's two branches lie 6.4 meV apart. The edge lies 0.015 Å⁻¹ from the zone-boundary point k = (0, 1, 0), where time reversal makes them meet, and 1.2 meV lower than the band there. Near that point they part by 2αk, with a linear coefficient α of 0.21 eV Å along [1 0 0] and next to nothing across it. The spins keep mostly to one axis, along [0 1 0]. Their component along it makes up 100% of their squared length, with each direction of k weighted by its splitting squared. Rashba's pattern makes up 56% of the spins' squared length, with the same weights."]}, "run_times": {"this_property": ["r²SCAN+SOC single point with band energies (20 atoms, 36 k-points, with a search for the band edges over many further k-points): 83 s on 16 vCPUs (AMD EPYC)."]}}